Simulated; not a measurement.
{"formula": "Sr3Co2CmO8", "space_group": "Cm", "property": "plasma frequency and Fermi velocity", "method": {"name": "r²SCAN+U (U = 2.3 eV on Co)", "program": "The DFT code and BoltzTraP2 26.3.1", "known_error": "In our tests on 28 metals, its plasma frequencies missed the measured ones by 13% in the median and were mostly too high, most of all in the magnets Fe and FeSn, at 1.7 and 2.6 times the measured."}, "notes": ["BoltzTraP2 interpolated the bands from 852 irreducible k-points. The sums over the Fermi surface are at 300 K, without spin–orbit coupling. The plasma frequency is Drude's, unscreened. All electrons are taken to have one mean free path λ, which isn't calculated. Correlations that make electrons heavier are left out.", "In reality an actinide's 5f bands are much changed by spin–orbit coupling and by correlation, which are left out, so these figures are only a rough guide wherever those bands reach the Fermi level.", "These figures depend on the U, and this method can leave a real Mott insulator metallic.", "These are the figures of the magnetic order that is given, and can change much with that order.", "The remaining notes are on the crystal's structure and ground state.", "Nearly all the compounds of Cm from which the hull is built are copies of like elements' compounds, so a missing competing phase is likelier than usual.", "r²SCAN+U can choose the wrong magnetic order, or give one to a crystal that really has none.", "With a U, an order of the d orbitals can distort a crystal far more than it really does."], "caution": "The crystal's structure or ground state is in some doubt; see the notes after the results.", "structure": {"cell": {"a": 12.217, "b": 5.383, "c": 5.416, "beta": 90.1}, "sites": [["Sr", "2a", 0, 0, 0], ["Sr", "2a", 0.2123, 0, 0.5012], ["Sr", "2a", 0.4963, 0, 0.5061], ["Co", "2a", 0.3578, 0, 0.0011], ["Co", "2a", 0.8569, 0, 0.5023], ["Cm", "2a", 0.7192, 0, 0.0177], ["O", "2a", 0.0122, 0, 0.5126], ["O", "2a", 0.1987, 0, 0.0118], ["O", "2a", 0.5256, 0, 0.9928], ["O", "2a", 0.6966, 0, 0.4748], ["O", "4b", 0.3471, 0.2568, 0.7595], ["O", "4b", 0.3561, 0.2538, 0.247]], "relaxed_in": "r²SCAN+U (U = 2.3 eV on Co)", "starting_structure": "a guess, made by putting other elements into another crystal's structure, with its cell estimated from like compounds, by learned potentials and a fit to DFT's volumes"}, "values": {"plasma_frequency_eV": 2.42, "rms_fermi_velocity_1e5_m_per_s": 7.16, "resistivity_times_mean_free_path_1e-16_ohm_m2": 62.0, "lowest_plasma_frequency_eV": 0.51, "highest_plasma_frequency_eV": 3.0, "resistivity_times_mean_free_path_along_best_axis_1e-16_ohm_m2": 41.0, "resistivity_times_mean_free_path_along_worst_axis_1e-16_ohm_m2": 646, "spin_polarisation_of_current_percent": 100}, "ground_state": {"method": "r²SCAN+U", "program": "dft", "energy_above_hull_meV_per_atom": 19, "magnetic_order": "ferromagnetic"}, "notes_on_the_results": {"notes": ["The plasma frequency is 3.00 eV along b, 2.88 along c and 0.51 along a, with a root mean square of 2.42.", "The resistivity times λ is 41.0 × 10⁻¹⁶ Ω m² along b, 44.5 along c and 646 along a, with a harmonic mean of 62.0.", "The mean plasma frequency is 2.42 eV for the majority spin and 0.00 eV for the minority spin, which add in squares. In these sums the two spins have 0.06 and 0.00 states per eV and atom. With one relaxation time, the current's spin polarisation is 100%, in favour of the majority spin.", "The remaining notes are on the crystal's structure and ground state.", "The crystal's relaxation began in space group Amm2 with 14 atoms in the primitive cell, and didn't keep that symmetry.", "Two compounds that might be among its lowest competing phases, Co₃Cm₄O₁₀ (structure by analogy, space group P2_1/c, with 68 atoms in its primitive cell) and SrCo₂Cm₂O₇ (structure by analogy, space group P4_2/mnm, with 48 atoms in its primitive cell), went uncalculated, so the energy above the hull may be too low.", "The crystal comes out as a metal with its U, which suits insulators: a U favours moments, and an order of charges or orbitals that would open a gap can be missed.", "Spin–orbit coupling takes the ground state's density of states at the Fermi level from 0.06 to 0.08 per eV per atom."]}, "run_times": {"this_property": ["r²SCAN+U single point with band energies, 6 runs (14 atoms, 480 k-points, spin-polarised): from 98 s (bands at 116 k-points) to 4.8 min (bands at 426 k-points) on 16 vCPUs, summing to 23 min.", "BoltzTraP2, band interpolation and Boltzmann transport, 3 runs (14 atoms, 4 bands): from 4 s (116 irreducible k-points) to 6 s (852 irreducible k-points) on 4 vCPUs (AMD EPYC), summing to 15 s.", "Together these used 6.2 vCPU-hours."]}}